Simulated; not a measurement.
{"formula": "In3GaAs4", "space_group": "P-43m", "property": "point defect", "of": {"defect": "In on Ga's site"}, "method": {"name": "HSE06 supercell at one k-point, with the atoms held where r²SCAN+rVV10 left them after a search in PBEsol, and corrected for its size", "program": "VASP 6.6.1, with our DFT code for the band gap and the permittivities, and pydefect 0.10.1 for the correction", "known_error": "This sort of defect wasn't checked systematically, but donors' levels deeper than 0.1 eV were 0.3 eV from measured ones on average, and anion vacancies' 0.5 eV."}, "notes": ["VASP then ran HSE06 on one of the defect's structures and on the perfect cell, with the atoms held. Those are the states that were stable in r²SCAN or might become so, and the hybrid hasn't tested any other charge. The valence-band top is the perfect cell's highest level, moved by r²SCAN's step from its k-point to the true top, and the gap of 0.6 eV is HSE06's by our DFT code.", "An electron that might trap itself beside it wasn't sought. Only the nearest neighbours are listed, so longer bonds may be left out."], "caution": "Some of these results are doubtful; see the notes after them.", "values": {"host_band_gap_eV": 0.58, "stable_charges": [0], "transition_levels": []}, "structure": {"cell": {"a": 5.973}, "sites": [["In", "3c", 0, 0.5, 0.5], ["Ga", "1a", 0, 0, 0], ["As", "4e", 0.2395, 0.2395, 0.2395]], "relaxed_in": "r²SCAN+rVV10", "starting_structure": "an ordered model of a disordered alloy, made by putting other elements into a structure from the Materials Project or the Crystallography Open Database and relaxing it with the learned potential PET-OMat"}, "ground_state": {"method": "r²SCAN+rVV10", "program": "our DFT code", "energy_above_hull_meV_per_atom": 15, "magnetic_order": "none"}, "notes_on_the_results": {"notes": ["Charges from +2 to −2 were calculated, in a supercell of 48 atoms whose images lie 10.3 Å apart. There, at one mean-value k-point, away from Γ, VASP relaxed twelve defect structures with PBEsol, and then, with r²SCAN+rVV10, the best at each charge that the defect held. A relaxation stops, often at its first step in the second functional, once it is predicted to gain under 4 meV more in the first or 8 meV in the second, and that gain is counted. One that runs out of steps may have up to 50 meV left. The size correction (after Kumagai and Oba) uses a static permittivity of 14.5, from our DFT code's perturbation theory with r²SCAN. That functional gives this crystal a direct gap of only 0.28 eV, so the permittivity is a rough one, from a coarse k-mesh that avoids the points of high symmetry.", "The defect is neutral at every Fermi level, with no level found in the gap. No positive state was found to be stable in the gap. No negative state was found to be stable in the gap.", "Counting from the valence-band top, the study from r²SCAN+rVV10's energies, in the same gap, has no level in the gap.", "At a charge of 0, it has 4 As at 2.63 Å, where Ga had 4 As at 2.48 Å.", "The remaining notes are on the crystal's structure and ground state.", "In r²SCAN+rVV10, a gap as narrow as this crystal's is often half the real one, or less."]}, "run_times": {"this_property": ["Our DFT code, r²SCAN single point, 2 runs (8 atoms): 9 s (54 k-points) and 15 s (256 k-points) on 4 vCPUs (Intel Xeon).", "Our DFT code, r²SCAN single point with band energies, 4 runs (8 atoms): from 9 s (5×5×5 k-mesh, bands at 4 k-points) to 16 s (108 k-points, bands at 51 k-points) on 4 vCPUs, summing to 47 s.", "Our DFT code, HSE06 single point with band energies, 2 runs (8 atoms, 5×5×5 k-mesh): 37 s (bands at 1 k-point) and 44 s (bands at 3 k-points) on 16 vCPUs (AMD EPYC).", "Our DFT code, r²SCAN DFPT permittivity and Born charges with their ground state (8 atoms, 54 k-points): 3.3 min on 4 vCPUs (Intel Xeon).", "Our DFT code, r²SCAN DFPT Γ-point phonons with their ground state (8 atoms, 54 k-points): 17 min on 4 vCPUs (Intel Xeon).", "pydefect, finite-size charge corrections, 11 runs: 2 to 4 s each on 4 vCPUs (Intel Xeon), summing to 28 s.", "Its runs, timed or not, include those on the perfect crystal, and the semilocal search for the defect's structures."]}}